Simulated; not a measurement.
{"fragment": "CH2NC", "formula": "C2H2N", "face": "δ-Ni₂Si(100)", "about": "Part of a network of reactions for the thermal atomic layer deposition of Ni2Si on itself. The slab was cut from the crystal at rev-vdW-DF2's lattice (a = 5.016, b = 3.715, c = 7.040 Å), and is 6.9 Å thick, with its lowest 44% of atoms held and Ni outermost. In rev-vdW-DF2 it had the lowest surface energy, by only 1 to 3%, of 57 endings of 9 low-index faces that aren't polar, each in its smallest cell, at chemical potentials midway between those of the film's equilibria with its two neighbouring solids. In rev-vdW-DF2's tests of this slab with Cl, CO and an adatom, a finer k-mesh than the energies' moved an energy of adsorption by up to 0.007 eV (0.5%), a wider cell (where the site was the same) by 0.009 eV (0.7%), and more held layers by 0.07 eV (5.0%), where the percentages are of those energies' mean size. The film is taken to be this form of the crystal, though it may grow in another, or be amorphous.", "method": "Plane-wave PAW DFT. rev-vdW-DF2 made the structures and vibrations, from starts that learned potentials proposed, and r²SCAN+rVV10, optB88-vdW and RPBE are single points on those structures. optB88-vdW is close kin to rev-vdW-DF2, so their agreement shows little, and RPBE has no dispersion, so it binds large fragments too weakly. A star marks what is adsorbed. Each fragment is alone in its cell on a clean face, where a film that grows is crowded and rough. Energies are electronic, with no zero-point energy unless they say so. The slab is Ni48Si24, with its lowest 32 atoms held, in a cell of 1.05 nm² by 22.5 Å, with a dipole correction. Its k-mesh is 2×2 shifted for structures and 3×3 for energies, which are extrapolated from a Gaussian smearing of 0.2 eV. Each energy had a search for lower electronic states. rev-vdW-DF2's also tested for a magnet, and the other methods have spin only where it found one. Free molecules and solids were relaxed in rev-vdW-DF2 too, in cells and meshes of their own, and each method has one cutoff for them and the slab. Atoms count as bonded within 1.22 times the sum of their covalent radii plus 0.1 Å, and hollows of different stacking aren't told apart. Wavenumbers are with the slab held still, so by the reduced mass the stretch of a bond to one of its atoms is too low, by up to about half where that atom is much the lighter.", "search": "The learned potential PET-MAD relaxed 112 starts, which were made by docking it at random sites. It then tried 64 changes to the lowest. Another learned potential relaxed 144 more starts. DFT relaxed 5 of the proposed structures.", "known_errors": ["Against 9 binding energies of H, O and small molecules on Ru, Rh and Ir, derived from measurements, the mean absolute error was 0.33 eV (29% of the mean size) in rev-vdW-DF2, 0.49 (43%) in r²SCAN+rVV10, 0.33 (29%) in optB88-vdW and 0.29 (25%) in RPBE. In rev-vdW-DF2, all of them were too strong. RPBE's error is mostly that of NH₃ and two alkanes, which it binds too weakly or not at all. In rev-vdW-DF2, 7 differences between them of over 0.2 eV (0.61 on average) were 25% off, and 100% had the right sign. So rev-vdW-DF2 missed our pass mark (0.2 eV and 25%, with differences under 50% off and 85% right in sign). Trends between faces are barely tested. No measured case had a halogen, a precursor or a large ligand, or was on Mo or a compound.", "A random 75 early fragments were searched again, about three times as hard and from another seed. In rev-vdW-DF2 that found a state over 0.1 eV lower (3% of a mean formation energy) in 6 of them, by at most 0.8 eV. The larger ones among them had had about 50 to 65 starts on PET-MAD, where later ones have 112."], "first_starts_that_became_something_else_on_PET-MAD": {"cyclo[CCH2N]*": 1, "CCH2N*": 1}, "formation_energy_eV": {"reaction": "2 CH4(g) + NH3(g) → CH2NC* + 4.5 H2(g)", "rev-vdW-DF2": 3.27, "r²SCAN+rVV10": 3.6, "optB88-vdW": 3.2, "RPBE": 4.1, "range": "0.90 eV, 25% of their mean size (0.40 eV without RPBE)", "signs": "agree"}, "in_rev-vdW-DF2": {"bonded": "C to 1 Ni (×2)", "bonds_to_the_slab_Å": {"C1–Ni(s)": [1.83], "C3–Ni(s)": [2.0]}, "own_bonds_Å": {"C1–N2": 1.18, "N2–C3": 1.41, "C3–H4": 1.1, "C3–H5": 1.1}, "bader_charge_e": -0.34, "bader_charges_e": {"C1": 0.71, "N2": -1.38, "C3": 0.24, "H4": 0.05, "H5": 0.04}, "work_function_eV": {"clean": 4.95, "with_it": 4.9}, "d_band_centre_of_the_bonded_atoms_when_clean_eV": -1.33, "largest_move_of_a_slab_atom_Å": 0.14, "wavenumbers_cm-1": "83 144 164 327 330 380 423 584 929 1034 1140 1411 2017 2961 3019", "poses_and_their_eV_above_it_on_the_structures_mesh": [["C to 1 Ni (×2)", 0.0], ["C to 2 Ni; C to 1 Ni", 0.23], ["C to 2 Ni; N to 1 Ni; C to 1 Si", 0.25]], "structure_Å": "C1 0.00 0.00 1.65; N2 0.76 -0.76 2.15; C3 1.85 -1.64 2.06; H4 2.74 -1.20 2.53; H5 1.62 -2.61 2.52; Ni(s) -0.61 0.72 0.08; Ni(s) 2.15 -1.85 0.09"}, "run_times": ["a search for a fragment's poses with the learned potential PET-MAD (77 atoms): 449 s on 16 vCPUs (Intel Xeon).", "relaxations with a learned potential, and not DFT (77 atoms): 19 s on one shared H100.", "rev-vdW-DF2 relaxation of a slab, 6 runs (72 to 77 atoms): 23 to 342 s each on 16 vCPUs (AMD EPYC, Intel Xeon).", "rev-vdW-DF2 single point on a slab, with a search for lower electronic states, 3 runs (72 to 77 atoms): 21 to 227 s each on 16 vCPUs (AMD EPYC).", "r²SCAN+rVV10 single point on a slab, with a search for lower electronic states, 2 runs (72 to 77 atoms): 89 to 315 s each on 16 vCPUs (AMD EPYC, Intel Xeon).", "optB88-vdW single point on a slab, with a search for lower electronic states, 2 runs (72 to 77 atoms): 32 to 156 s each on 16 vCPUs (AMD EPYC, Intel Xeon).", "RPBE single point on a slab, with a search for lower electronic states, 2 runs (72 to 77 atoms): 26 to 35 s each on 16 vCPUs (AMD EPYC).", "rev-vdW-DF2 force constants of an adsorbate by finite differences in the DFT code (77 atoms): 371 s on 16 vCPUs (AMD EPYC)."]}